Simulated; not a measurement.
{"formula": "VPd2Pt", "space_group": "P2_1/m", "property": "magnetocrystalline anisotropy and orbital moments", "method": {"name": "r²SCAN with spin–orbit coupling, in the projected form, by second variation, summed by tetrahedra", "program": "dft", "known_error": "On 20 ferromagnetic metals in our tests, given their measured structures and orders, it had the measured easy direction for 16 and the anisotropy constant within a factor of two for 10, but another order can reverse its sign. r²SCAN has no unique form for spins that can tilt. On 60 random magnets with small cells, in the DFT code but with smearing, older PAW data and coarser k-meshes, the spin–orbit part in its multicollinear form, which we trust less, differed from the projected form's by a median of 21%, and had the other sign for 6. In the projected form, second variation came within 10% of self-consistent runs for 56 of the 58 of those that had both."}, "notes": ["With so heavy an element, second variation can be a third off a self-consistent result.", "The anisotropy is for 0 K, and includes the dipolar energy. We haven't tested the orbital moments against measurements.", "An element's sites are numbered as they come in the structure.", "The remaining notes are on the crystal's structure and ground state.", "r²SCAN can give a metal moments that are too large, or that the real one lacks, and can choose the wrong order."], "structure": {"cell": {"a": 5.275, "b": 4.25, "c": 5.423, "beta": 103.9}, "sites": [["V", "2e", 0.1285, 0.25, 0.2781], ["Pd", "2e", 0.6353, 0.25, 0.4164], ["Pd", "2e", 0.6553, 0.25, 0.9123], ["Pt", "2e", 0.1292, 0.25, 0.7774]], "relaxed_in": "r²SCAN", "starting_structure": "a calculated one from the Alexandria database"}, "values": {"anisotropy_constant_MJ_per_m3": 0.92, "anisotropy_energy_meV_per_magnetic_atom": 0.34, "easy_axis": "b", "hard_axis": "[3 0 −1]", "direction_is_clear_of_the_k_point_error": true, "orbital_moments_μB": {"spins along b": {"V": 0.038, "Pd1": 0.008, "Pd2": 0.0, "Pt": -0.004}, "spins along [0.55 0 1]": {"V": 0.034, "Pd1": 0.004, "Pd2": -0.008, "Pt": 0.038}}}, "ground_state": {"method": "r²SCAN", "program": "dft", "energy_above_hull_meV_per_atom": 50, "magnetic_order": "antiferromagnetic"}, "notes_on_the_results": {"notes": ["In the calculated order, spins are opposed in all of the V–V pairs at 3.67 Å and in all at 3.70 Å. The real crystal's pattern can be another.", "Spin–orbit coupling is added to the collinear state by second variation. In r²SCAN the spin moments within atomic spheres are V ±1.21, Pd1 ±0.04, Pt ±0.06 μB.", "The easiest direction is b. Spins along [0.55 0 1] cost 0.337 meV per magnetic atom more, and along [3 0 −1], the hardest, 1.073. The barrier between the first two is K = 0.92 MJ/m³, to within about 0.14 from the k-points and how they are summed.", "In meV per magnetic atom, the energy along [0.55 0 1] less that along b is made of +0.273 from spin–orbit coupling in second variation with smearing, +0.063 from removing the smearing and +0.001 from the dipolar fields between the atoms (without a sample's shape). Half the change in each element's spin–orbit energy is V +0.022, Pd +0.044, Pt +0.163. That splits what two elements cause together equally between them, and would add up to the first part if second order were exact.", "Orbital moments are means over a site's atoms, projected on orthogonalised (Löwdin) atomic orbitals, in second variation, and positive where parallel to the atom's spin.", "The dipolar part is summed over the spin density of the run without spin–orbit coupling. It leaves out each atom's field on itself, taking an atom to be all the points that lie nearest to it. With touching spheres as the atoms, it would be +0.000 meV per magnetic atom, in place of +0.001.", "In its projected form, r²SCAN sees the spin density only along the direction that is being tested, so a tilt of the spins away from that direction has no exchange field.", "The finest k-mesh has 9,450 points. The directions' energies are summed on it by tetrahedra, which have no smearing but converge more slowly with the k-mesh. The density, the spin and orbital moments and the elements' shares have a Gaussian smearing of 0.1 eV. The PAW data and the cutoff, of 627 eV, are the defaults of the DFT code."]}, "run_times": {"this_property": ["r²SCAN single point (8 atoms, 350 k-points, spin-polarised): 41 s on 8 vCPUs (Intel Xeon).", "NumPy and SciPy, dipolar sum over the spin density: 3 s on 8 vCPUs (Intel Xeon).", "r²SCAN single point with force-theorem magnetic anisotropy, continued from the converged state, 2 runs (8 atoms, 350 k-points, spin-polarised): 6.7 min (2,800-point k-mesh for the non-self-consistent bands) and 19 min (9,450-point k-mesh for the non-self-consistent bands) on 8 vCPUs (Intel Xeon).", "Together these used 3.5 vCPU-hours."]}}